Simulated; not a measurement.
{"material": "amorphous P₀.₆Sc₀.₄O₂.₁ on GaN", "family": "amorphous insulators on GaN and silicon carbide", "design": {"channel": "GaN", "host": "P", "guest": "Sc", "share": 0.4, "nitrogen": 0}, "what": "one periodic stack of amorphous P₀.₆Sc₀.₄O₂.₁ and GaN(0001), with two interfaces", "formula": "Ga120Sc15H18N120O89P23", "method": "Quenched from the melt with the learned potential PET-MAD, and partly relaxed in r²SCAN with the channel's inner planes held. The barriers use this stack's line-up, HSE06 edges for the channel, and dielectric-dependent PBE0 edges for the vibrating glass. The channel is two mirrored halves, whose backs are capped with hydrogen and face each other across a gap.", "check_against_measurements": {"summary": "Barriers for holes were compared with 18 photoemission values from three groups, mostly of simple oxides on GaN. A change of insulator within one group's values was 0.63 eV off, against 1.03 eV for predicting no change, but among the metal oxides alone it was hardly better than predicting no change. Barriers for electrons failed the same check (1.6 eV off, no better than no change), and oxynitrides, the interface's own dipole and the other properties are unchecked.", "properties": {"barrier for holes": {"bar": "missed, with an error in a change of 0.63 eV, where 0.5 was allowed and predicting no change gives 1.03", "least_change_taken_as_resolved": "0.65 eV"}}, "failed": {"barrier for electrons": "an error in a change of 1.63 eV, against a bar of 0.50 and 1.60 for predicting no change"}}, "known_limit": "Against 12 measured cases on GaN and SiC, ten of this method's conduction edges were within about 0.8 eV, as often high as low. MgO's was about 3 eV too low, and that of an oxide of Al and Ti 1.5 eV too high. So a change in the barrier for electrons between insulators was no better than predicting none.", "caveats": ["By our own rule, a cell is partly crystallised if its cations' strongest Bragg peak is over half a perfect crystal's. Glassy ones have 0.15 to 0.4 of it, and some lie between.", "The hybrid's gaps of these glasses can miss those of real films by about 2 eV either way. Silica's is 9.9 eV against a measured 8.9 (Afanas'ev and Stesmans, 2000), and MgO's barriers on GaN are 2.3 eV for holes and 0.1 for electrons, against a measured 1.2 and 2.8 (Supardan and colleagues, 2019)."], "quench_ps": 13.8, "partly_crystallised": false, "strongest_bragg_peak_of_the_cations": 0.207, "barriers_ev": {"electrons": 4.668, "holes": 0.807}, "r2scan_gap_at_one_k_point_ev": 1.191, "largest_force_left_ev_angstrom": 0.279, "structure_from_learned_potential": {"lattice_angstrom": [[9.567, 5.524, 0.0], [-9.567, 5.524, 0.0], [0.0, 0.0, 48.685]], "sites_fractional": [["Ga", 0.9962, 0.4961, 0.5768], ["Ga", 0.1562, 0.828, 0.5757], ["Ga", 0.9984, 0.9947, 0.5744], ["Ga", 0.1662, 0.3341, 0.5748], ["Ga", 0.3306, 0.6626, 0.5746], ["Ga", 0.3284, 0.1647, 0.5695], ["Ga", 0.4961, 0.499, 0.5782], ["Ga", 0.6652, 0.8314, 0.5765], ["Ga", 0.5, 0.0003, 0.5739], ["Ga", 0.669, 0.3449, 0.5761], ["Ga", 0.8284, 0.6591, 0.5787], ["Ga", 0.829, 0.1643, 0.5752], ["N", 0.165, 0.6657, 0.5636], ["N", 0.3284, 0.9961, 0.5641], ["N", 0.1631, 0.1664, 0.5622], ["N", 0.3329, 0.4987, 0.5618], ["N", 0.4976, 0.8303, 0.5626], ["N", 0.4945, 0.3329, 0.5634], ["N", 0.6632, 0.6632, 0.5651], ["N", 0.8321, 0.9977, 0.5631], ["N", 0.6646, 0.1728, 0.563], ["N", 0.8385, 0.5042, 0.5616], ["N", 0.9944, 0.8277, 0.5615], ["N", 0.9972, 0.3294, 0.5634], ["Ga", 0.1658, 0.666, 0.5231], ["Ga", 0.3323, 0.9977, 0.5222], ["Ga", 0.1647, 0.1668, 0.5217], ["Ga", 0.3341, 0.5, 0.5224], ["Ga", 0.4999, 0.8319, 0.5225], ["Ga", 0.5014, 0.3356, 0.5224], ["Ga", 0.6671, 0.6662, 0.5239], ["Ga", 0.833, 0.9994, 0.5228], ["Ga", 0.6672, 0.1688, 0.5228], ["Ga", 0.835, 0.5019, 0.5226], ["Ga", 0.9986, 0.8315, 0.5225], ["Ga", 0.9994, 0.3334, 0.5229], ["N", 0.0, 0.5, 0.5098], ["N", 0.1667, 0.8333, 0.5098], ["N", 0.0, 0.0, 0.5098], ["N", 0.1667, 0.3333, 0.5098], ["N", 0.3333, 0.6667, 0.5098], ["N", 0.3333, 0.1667, 0.5098], ["N", 0.5, 0.5, 0.5098], ["N", 0.6667, 0.8333, 0.5098], ["N", 0.5, 0.0, 0.5098], ["N", 0.6667, 0.3333, 0.5098], ["N", 0.8333, 0.6667, 0.5098], ["N", 0.8333, 0.1667, 0.5098], ["Ga", 0.0, 0.5, 0.4696], ["Ga", 0.1667, 0.8333, 0.4696], ["Ga", 0.0, 0.0, 0.4696], ["Ga", 0.1667, 0.3333, 0.4696], ["Ga", 0.3333, 0.6667, 0.4696], ["Ga", 0.3333, 0.1667, 0.4696], ["Ga", 0.5, 0.5, 0.4696], ["Ga", 0.6667, 0.8333, 0.4696], ["Ga", 0.5, 0.0, 0.4696], ["Ga", 0.6667, 0.3333, 0.4696], ["Ga", 0.8333, 0.6667, 0.4696], ["Ga", 0.8333, 0.1667, 0.4696], ["N", 0.1667, 0.6667, 0.4565], ["N", 0.3333, 1.0, 0.4565], ["N", 0.1667, 0.1667, 0.4565], ["N", 0.3333, 0.5, 0.4565], ["N", 0.5, 0.8333, 0.4565], ["N", 0.5, 0.3333, 0.4565], ["N", 0.6667, 0.6667, 0.4565], ["N", 0.8333, 1.0, 0.4565], ["N", 0.6667, 0.1667, 0.4565], ["N", 0.8333, 0.5, 0.4565], ["N", 0.0, 0.8333, 0.4565], ["N", 1.0, 0.3333, 0.4565], ["Ga", 0.1667, 0.6667, 0.4163], ["Ga", 0.3333, 1.0, 0.4163], ["Ga", 0.1667, 0.1667, 0.4163], ["Ga", 0.3333, 0.5, 0.4163], ["Ga", 0.5, 0.8333, 0.4163], ["Ga", 0.5, 0.3333, 0.4163], ["Ga", 0.6667, 0.6667, 0.4163], ["Ga", 0.8333, 1.0, 0.4163], ["Ga", 0.6667, 0.1667, 0.4163], ["Ga", 0.8333, 0.5, 0.4163], ["Ga", 0.0, 0.8333, 0.4163], ["Ga", 1.0, 0.3333, 0.4163], ["N", 0.0, 0.5, 0.4031], ["N", 0.1667, 0.8333, 0.4031], ["N", 0.0, 0.0, 0.4031], ["N", 0.1667, 0.3333, 0.4031], ["N", 0.3333, 0.6667, 0.4031], ["N", 0.3333, 0.1667, 0.4031], ["N", 0.5, 0.5, 0.4031], ["N", 0.6667, 0.8333, 0.4031], ["N", 0.5, 0.0, 0.4031], ["N", 0.6667, 0.3333, 0.4031], ["N", 0.8333, 0.6667, 0.4031], ["N", 0.8333, 0.1667, 0.4031], ["Ga", 0.0, 0.5, 0.3629], ["Ga", 0.1667, 0.8333, 0.3629], ["Ga", 0.0, 0.0, 0.3629], ["Ga", 0.1667, 0.3333, 0.3629], ["Ga", 0.3333, 0.6667, 0.3629], ["Ga", 0.3333, 0.1667, 0.3629], ["Ga", 0.5, 0.5, 0.3629], ["Ga", 0.6667, 0.8333, 0.3629], ["Ga", 0.5, 0.0, 0.3629], ["Ga", 0.6667, 0.3333, 0.3629], ["Ga", 0.8333, 0.6667, 0.3629], ["Ga", 0.8333, 0.1667, 0.3629], ["N", 0.1667, 0.6667, 0.3498], ["N", 0.3333, 1.0, 0.3498], ["N", 0.1667, 0.1667, 0.3498], ["N", 0.3333, 0.5, 0.3498], ["N", 0.5, 0.8333, 0.3498], ["N", 0.5, 0.3333, 0.3498], ["N", 0.6667, 0.6667, 0.3498], ["N", 0.8333, 1.0, 0.3498], ["N", 0.6667, 0.1667, 0.3498], ["N", 0.8333, 0.5, 0.3498], ["N", 0.0, 0.8333, 0.3498], ["N", 1.0, 0.3333, 0.3498], ["H", 0.3333, 1.0, 0.3288], ["H", 0.1667, 0.1667, 0.3288], ["H", 0.3333, 0.5, 0.3288], ["H", 0.5, 0.8333, 0.3288], ["H", 0.6667, 0.6667, 0.3288], ["H", 0.6667, 0.1667, 0.3288], ["H", 0.8333, 0.5, 0.3288], ["H", 0.0, 0.8333, 0.3288], ["H", 1.0, 0.3333, 0.3288], ["Ga", 0.0112, 0.5016, 0.0002], ["Ga", 0.1643, 0.829, 0.0009], ["Ga", 0.0076, 0.9966, 0.0014], ["Ga", 0.1682, 0.3268, 0.9989], ["Ga", 0.3457, 0.6607, 0.0008], ["Ga", 0.3354, 0.1665, 0.0008], ["Ga", 0.4911, 0.5125, 0.9991], ["Ga", 0.6736, 0.8376, 0.9989], ["Ga", 0.4999, 0.0001, 0.0017], ["Ga", 0.6683, 0.3345, 0.9997], ["Ga", 0.8315, 0.6614, 0.9987], ["Ga", 0.8326, 0.1632, 0.0004], ["N", 0.1781, 0.6679, 0.0133], ["N", 0.3309, 0.9981, 0.0133], ["N", 0.1717, 0.1676, 0.0143], ["N", 0.3235, 0.4896, 0.016], ["N", 0.5052, 0.8352, 0.0123], ["N", 0.5019, 0.3423, 0.0111], ["N", 0.6658, 0.6681, 0.0121], ["N", 0.8401, 0.0005, 0.0131], ["N", 0.668, 0.1673, 0.0136], ["N", 0.8392, 0.4966, 0.0121], ["N", 0.9959, 0.824, 0.0139], ["N", 0.0014, 0.3295, 0.0116], ["Ga", 0.1685, 0.6668, 0.0533], ["Ga", 0.3324, 0.9996, 0.0536], ["Ga", 0.1677, 0.1678, 0.0538], ["Ga", 0.332, 0.4981, 0.0546], ["Ga", 0.5008, 0.8333, 0.0532], ["Ga", 0.5003, 0.3354, 0.0525], ["Ga", 0.6667, 0.6669, 0.0527], ["Ga", 0.8342, 0.9998, 0.0533], ["Ga", 0.6675, 0.1674, 0.0535], ["Ga", 0.8343, 0.4998, 0.0528], ["Ga", 0.999, 0.8317, 0.0535], ["Ga", 0.0009, 0.333, 0.0528], ["N", 0.0, 0.5, 0.0665], ["N", 0.1667, 0.8333, 0.0665], ["N", 0.0, 0.0, 0.0665], ["N", 0.1667, 0.3333, 0.0665], ["N", 0.3333, 0.6667, 0.0665], ["N", 0.3333, 0.1667, 0.0665], ["N", 0.5, 0.5, 0.0665], ["N", 0.6667, 0.8333, 0.0665], ["N", 0.5, 0.0, 0.0665], ["N", 0.6667, 0.3333, 0.0665], ["N", 0.8333, 0.6667, 0.0665], ["N", 0.8333, 0.1667, 0.0665], ["Ga", 0.0, 0.5, 0.1067], ["Ga", 0.1667, 0.8333, 0.1067], ["Ga", 0.0, 0.0, 0.1067], ["Ga", 0.1667, 0.3333, 0.1067], ["Ga", 0.3333, 0.6667, 0.1067], ["Ga", 0.3333, 0.1667, 0.1067], ["Ga", 0.5, 0.5, 0.1067], ["Ga", 0.6667, 0.8333, 0.1067], ["Ga", 0.5, 0.0, 0.1067], ["Ga", 0.6667, 0.3333, 0.1067], ["Ga", 0.8333, 0.6667, 0.1067], ["Ga", 0.8333, 0.1667, 0.1067], ["N", 0.1667, 0.6667, 0.1198], ["N", 0.3333, 1.0, 0.1198], ["N", 0.1667, 0.1667, 0.1198], ["N", 0.3333, 0.5, 0.1198], ["N", 0.5, 0.8333, 0.1198], ["N", 0.5, 0.3333, 0.1198], ["N", 0.6667, 0.6667, 0.1198], ["N", 0.8333, 1.0, 0.1198], ["N", 0.6667, 0.1667, 0.1198], ["N", 0.8333, 0.5, 0.1198], ["N", 0.0, 0.8333, 0.1198], ["N", 1.0, 0.3333, 0.1198], ["Ga", 0.1667, 0.6667, 0.16], ["Ga", 0.3333, 1.0, 0.16], ["Ga", 0.1667, 0.1667, 0.16], ["Ga", 0.3333, 0.5, 0.16], ["Ga", 0.5, 0.8333, 0.16], ["Ga", 0.5, 0.3333, 0.16], ["Ga", 0.6667, 0.6667, 0.16], ["Ga", 0.8333, 1.0, 0.16], ["Ga", 0.6667, 0.1667, 0.16], ["Ga", 0.8333, 0.5, 0.16], ["Ga", 0.0, 0.8333, 0.16], ["Ga", 1.0, 0.3333, 0.16], ["N", 0.0, 0.5, 0.1732], ["N", 0.1667, 0.8333, 0.1732], ["N", 0.0, 0.0, 0.1732], ["N", 0.1667, 0.3333, 0.1732], ["N", 0.3333, 0.6667, 0.1732], ["N", 0.3333, 0.1667, 0.1732], ["N", 0.5, 0.5, 0.1732], ["N", 0.6667, 0.8333, 0.1732], ["N", 0.5, 0.0, 0.1732], ["N", 0.6667, 0.3333, 0.1732], ["N", 0.8333, 0.6667, 0.1732], ["N", 0.8333, 0.1667, 0.1732], ["Ga", 0.0, 0.5, 0.2134], ["Ga", 0.1667, 0.8333, 0.2134], ["Ga", 0.0, 0.0, 0.2134], ["Ga", 0.1667, 0.3333, 0.2134], ["Ga", 0.3333, 0.6667, 0.2134], ["Ga", 0.3333, 0.1667, 0.2134], ["Ga", 0.5, 0.5, 0.2134], ["Ga", 0.6667, 0.8333, 0.2134], ["Ga", 0.5, 0.0, 0.2134], ["Ga", 0.6667, 0.3333, 0.2134], ["Ga", 0.8333, 0.6667, 0.2134], ["Ga", 0.8333, 0.1667, 0.2134], ["N", 0.1667, 0.6667, 0.2265], ["N", 0.3333, 1.0, 0.2265], ["N", 0.1667, 0.1667, 0.2265], ["N", 0.3333, 0.5, 0.2265], ["N", 0.5, 0.8333, 0.2265], ["N", 0.5, 0.3333, 0.2265], ["N", 0.6667, 0.6667, 0.2265], ["N", 0.8333, 1.0, 0.2265], ["N", 0.6667, 0.1667, 0.2265], ["N", 0.8333, 0.5, 0.2265], ["N", 0.0, 0.8333, 0.2265], ["N", 1.0, 0.3333, 0.2265], ["H", 0.3333, 1.0, 0.2475], ["H", 0.1667, 0.1667, 0.2475], ["H", 0.3333, 0.5, 0.2475], ["H", 0.5, 0.8333, 0.2475], ["H", 0.6667, 0.6667, 0.2475], ["H", 0.6667, 0.1667, 0.2475], ["H", 0.8333, 0.5, 0.2475], ["H", 0.0, 0.8333, 0.2475], ["H", 1.0, 0.3333, 0.2475], ["Sc", 0.1407, 0.646, 0.639], ["O", 0.0103, 0.9801, 0.7847], ["O", 0.7045, 0.8783, 0.9612], ["O", 0.685, 0.5767, 0.7354], ["O", 0.0248, 0.1677, 0.7432], ["O", 0.6591, 0.841, 0.8422], ["O", 0.8228, 0.4174, 0.6811], ["O", 0.1952, 0.3237, 0.96], ["O", 0.0797, 0.5272, 0.963], ["O", 0.1007, 0.4291, 0.7813], ["O", 0.3986, 0.4933, 0.8931], ["O", 0.0139, 0.8784, 0.6554], ["P", 0.8182, 0.2945, 0.8674], ["O", 0.1038, 0.0327, 0.9068], ["O", 0.9175, 0.0352, 0.9321], ["Sc", 0.1828, 0.1445, 0.9422], ["Sc", 0.8021, 0.4279, 0.6373], ["P", 0.3327, 0.3425, 0.8772], ["O", 0.6076, 0.4225, 0.7777], ["P", 0.1254, 0.6688, 0.9458], ["O", 0.22, 0.9115, 0.6936], ["O", 0.0797, 0.6315, 0.7616], ["O", 0.3267, 0.8238, 0.754], ["O", 0.6325, 0.5464, 0.9085], ["O", 0.0882, 0.5444, 0.6782], ["P", 0.5061, 0.1582, 0.9514], ["O", 0.6905, 0.4439, 0.6074], ["P", 0.2157, 0.7612, 0.7754], ["O", 0.6079, 0.6215, 0.812], ["O", 0.3722, 0.1686, 0.9606], ["O", 0.6983, 0.1368, 0.8695], ["O", 0.667, 0.1505, 0.695], ["P", 0.9537, 0.5582, 0.6833], ["P", 0.6376, 0.0627, 0.7897], ["O", 0.6885, 0.0066, 0.9193], ["O", 0.0527, 0.8869, 0.7405], ["Sc", 0.0093, 0.8627, 0.7003], ["O", 0.2467, 0.7013, 0.8006], ["O", 0.5708, 0.0797, 0.8174], ["O", 0.3615, 0.3625, 0.8474], ["P", 0.6997, 0.7253, 0.7304], ["O", 0.7882, 0.1264, 0.6126], ["O", 0.2927, 0.6139, 0.6127], ["O", 0.2915, 0.4922, 0.6557], ["P", 0.5637, 0.6087, 0.8917], ["O", 0.9709, 0.656, 0.7057], ["O", 0.1573, 0.4753, 0.9058], ["Sc", 0.6862, 0.9484, 0.8783], ["O", 0.5759, 0.7464, 0.8984], ["O", 0.6352, 0.2926, 0.9618], ["O", 0.8181, 0.143, 0.962], ["P", 0.1066, 0.3881, 0.8804], ["O", 0.4386, 0.3898, 0.7404], ["P", 0.5715, 0.6869, 0.8352], ["O", 0.9464, 0.2866, 0.8837], ["O", 0.5059, 0.1458, 0.9208], ["Sc", 0.192, 0.4503, 0.6954], ["O", 0.2987, 0.7957, 0.6587], ["Sc", 0.5466, 0.2172, 0.8823], ["Sc", 0.8533, 0.0118, 0.7664], ["P", 0.6538, 0.9957, 0.6227], ["O", 0.8816, 0.9858, 0.8815], ["O", 0.1486, 0.4549, 0.8528], ["O", 0.43, 0.8746, 0.7031], ["O", 0.4254, 0.6017, 0.97], ["Sc", 0.7358, 0.2268, 0.7338], ["O", 0.0823, 0.0098, 0.9678], ["P", 0.946, 0.9571, 0.9065], ["O", 0.0197, 0.6341, 0.9231], ["O", 0.4429, 0.0459, 0.6678], ["O", 0.4938, 0.0259, 0.9642], ["O", 0.9829, 0.4838, 0.6142], ["P", 0.0562, 0.1851, 0.7117], ["O", 0.3212, 0.4021, 0.7938], ["P", 0.3109, 0.4892, 0.6253], ["O", 0.5555, 0.7112, 0.7256], ["Sc", 0.2414, 0.5161, 0.8137], ["O", 0.7256, 0.034, 0.7375], ["O", 0.3973, 0.1673, 0.8078], ["O", 0.8784, 0.8028, 0.9118], ["O", 0.923, 0.3913, 0.7443], ["O", 0.6306, 0.335, 0.7306], ["O", 0.4537, 0.513, 0.6153], ["P", 0.0677, 0.4837, 0.7554], ["O", 0.1216, 0.8112, 0.6145], ["P", 0.5868, 0.4228, 0.7468], ["O", 0.7959, 0.7814, 0.7058], ["O", 0.4199, 0.0634, 0.8553], ["P", 0.6053, 0.119, 0.6675], ["O", 0.5609, 0.9083, 0.7819], ["O", 0.7911, 0.1073, 0.7945], ["O", 0.8686, 0.3509, 0.84], ["P", 0.1146, 0.9643, 0.7671], ["O", 0.1638, 0.8668, 0.7836], ["O", 0.0187, 0.0521, 0.6972], ["Sc", 0.2678, 0.5185, 0.9419], ["O", 0.1811, 0.5102, 0.7337], ["O", 0.1716, 0.2844, 0.8832], ["P", 0.771, 0.0128, 0.9442], ["P", 0.01, 0.8572, 0.6255], ["O", 0.5819, 0.2997, 0.8405], ["O", 0.8675, 0.7441, 0.6134], ["P", 0.4843, 0.1489, 0.8292], ["Sc", 0.528, 0.8712, 0.7395], ["O", 0.1295, 0.7839, 0.964], ["O", 0.2722, 0.7049, 0.937], ["O", 0.2178, 0.2924, 0.7119], ["O", 0.954, 0.6212, 0.6538], ["O", 0.761, 0.8107, 0.7565], ["O", 0.2414, 0.1081, 0.7613], ["O", 0.7618, 0.3653, 0.8869], ["O", 0.618, 0.1533, 0.7686], ["O", 0.6511, 0.2293, 0.6456], ["O", 0.3809, 0.2586, 0.8931], ["O", 0.0017, 0.2727, 0.697], ["Sc", 0.8266, 0.6135, 0.9257], ["Sc", 0.2532, 0.2942, 0.7581], ["O", 0.1943, 0.3512, 0.6125], ["O", 0.5208, 0.9899, 0.6112], ["O", 0.6042, 0.6075, 0.8611], ["O", 0.4176, 0.6416, 0.8357], ["O", 0.6434, 0.0041, 0.6544], ["Sc", 0.4881, 0.3953, 0.8104], ["P", 0.3386, 0.8968, 0.6832], ["O", 0.0552, 0.9973, 0.6101], ["O", 0.7963, 0.6189, 0.9629], ["O", 0.658, 0.864, 0.6144]]}, "structure_after_r2scan": {"lattice_angstrom": [[9.567, 5.524, 0.0], [-9.567, 5.524, 0.0], [0.0, 0.0, 48.685]], "sites_fractional": [["Ga", 0.995, 0.497, 0.5775], ["Ga", 0.1546, 0.8284, 0.5765], ["Ga", 0.9976, 0.9944, 0.5749], ["Ga", 0.1656, 0.3348, 0.5755], ["Ga", 0.3298, 0.6637, 0.5752], ["Ga", 0.3275, 0.1649, 0.5704], ["Ga", 0.4957, 0.5, 0.5789], ["Ga", 0.665, 0.8331, 0.5775], ["Ga", 0.4999, 0.0014, 0.5748], ["Ga", 0.6691, 0.3473, 0.5763], ["Ga", 0.8229, 0.6541, 0.5807], ["Ga", 0.8291, 0.1655, 0.5758], ["N", 0.1643, 0.6667, 0.5639], ["N", 0.3282, 0.9966, 0.5643], ["N", 0.1626, 0.1671, 0.5624], ["N", 0.3322, 0.4997, 0.5621], ["N", 0.4975, 0.8315, 0.5631], ["N", 0.4935, 0.3336, 0.5636], ["N", 0.6624, 0.6648, 0.5655], ["N", 0.8315, 0.9985, 0.5633], ["N", 0.6644, 0.174, 0.5633], ["N", 0.8383, 0.5046, 0.5615], ["N", 0.9928, 0.827, 0.562], ["N", 0.9969, 0.3306, 0.5637], ["Ga", 0.1656, 0.6661, 0.5235], ["Ga", 0.3322, 0.9977, 0.5226], ["Ga", 0.1646, 0.1669, 0.5221], ["Ga", 0.334, 0.5002, 0.5228], ["Ga", 0.4999, 0.8321, 0.523], ["Ga", 0.501, 0.3356, 0.5227], ["Ga", 0.6674, 0.6666, 0.5244], ["Ga", 0.8329, 0.9994, 0.5231], ["Ga", 0.6672, 0.169, 0.5231], ["Ga", 0.8353, 0.5024, 0.5228], ["Ga", 0.9982, 0.8311, 0.5231], ["Ga", 0.9994, 0.3337, 0.5233], ["N", 0.0, 0.5, 0.5098], ["N", 0.1667, 0.8333, 0.5098], ["N", 0.0, 0.0, 0.5098], ["N", 0.1667, 0.3333, 0.5098], ["N", 0.3333, 0.6667, 0.5098], ["N", 0.3333, 0.1667, 0.5098], ["N", 0.5, 0.5, 0.5098], ["N", 0.6667, 0.8333, 0.5098], ["N", 0.5, 0.0, 0.5098], ["N", 0.6667, 0.3333, 0.5098], ["N", 0.8333, 0.6667, 0.5098], ["N", 0.8333, 0.1667, 0.5098], ["Ga", 0.0, 0.5, 0.4696], ["Ga", 0.1667, 0.8333, 0.4696], ["Ga", 0.0, 0.0, 0.4696], ["Ga", 0.1667, 0.3333, 0.4696], ["Ga", 0.3333, 0.6667, 0.4696], ["Ga", 0.3333, 0.1667, 0.4696], ["Ga", 0.5, 0.5, 0.4696], ["Ga", 0.6667, 0.8333, 0.4696], ["Ga", 0.5, 0.0, 0.4696], ["Ga", 0.6667, 0.3333, 0.4696], ["Ga", 0.8333, 0.6667, 0.4696], ["Ga", 0.8333, 0.1667, 0.4696], ["N", 0.1667, 0.6667, 0.4565], ["N", 0.3333, 1.0, 0.4565], ["N", 0.1667, 0.1667, 0.4565], ["N", 0.3333, 0.5, 0.4565], ["N", 0.5, 0.8333, 0.4565], ["N", 0.5, 0.3333, 0.4565], ["N", 0.6667, 0.6667, 0.4565], ["N", 0.8333, 1.0, 0.4565], ["N", 0.6667, 0.1667, 0.4565], ["N", 0.8333, 0.5, 0.4565], ["N", 0.0, 0.8333, 0.4565], ["N", 1.0, 0.3333, 0.4565], ["Ga", 0.1667, 0.6667, 0.4163], ["Ga", 0.3333, 1.0, 0.4163], ["Ga", 0.1667, 0.1667, 0.4163], ["Ga", 0.3333, 0.5, 0.4163], ["Ga", 0.5, 0.8333, 0.4163], ["Ga", 0.5, 0.3333, 0.4163], ["Ga", 0.6667, 0.6667, 0.4163], ["Ga", 0.8333, 1.0, 0.4163], ["Ga", 0.6667, 0.1667, 0.4163], ["Ga", 0.8333, 0.5, 0.4163], ["Ga", 0.0, 0.8333, 0.4163], ["Ga", 1.0, 0.3333, 0.4163], ["N", 0.0, 0.5, 0.4031], ["N", 0.1667, 0.8333, 0.4031], ["N", 0.0, 0.0, 0.4031], ["N", 0.1667, 0.3333, 0.4031], ["N", 0.3333, 0.6667, 0.4031], ["N", 0.3333, 0.1667, 0.4031], ["N", 0.5, 0.5, 0.4031], ["N", 0.6667, 0.8333, 0.4031], ["N", 0.5, 0.0, 0.4031], ["N", 0.6667, 0.3333, 0.4031], ["N", 0.8333, 0.6667, 0.4031], ["N", 0.8333, 0.1667, 0.4031], ["Ga", 0.0, 0.5, 0.3629], ["Ga", 0.1667, 0.8333, 0.3629], ["Ga", 0.0, 0.0, 0.3629], ["Ga", 0.1667, 0.3333, 0.3629], ["Ga", 0.3333, 0.6667, 0.3629], ["Ga", 0.3333, 0.1667, 0.3629], ["Ga", 0.5, 0.5, 0.3629], ["Ga", 0.6667, 0.8333, 0.3629], ["Ga", 0.5, 0.0, 0.3629], ["Ga", 0.6667, 0.3333, 0.3629], ["Ga", 0.8333, 0.6667, 0.3629], ["Ga", 0.8333, 0.1667, 0.3629], ["N", 0.1667, 0.6667, 0.3498], ["N", 0.3333, 1.0, 0.3498], ["N", 0.1667, 0.1667, 0.3498], ["N", 0.3333, 0.5, 0.3498], ["N", 0.5, 0.8333, 0.3498], ["N", 0.5, 0.3333, 0.3498], ["N", 0.6667, 0.6667, 0.3498], ["N", 0.8333, 1.0, 0.3498], ["N", 0.6667, 0.1667, 0.3498], ["N", 0.8333, 0.5, 0.3498], ["N", 0.0, 0.8333, 0.3498], ["N", 1.0, 0.3333, 0.3498], ["H", 0.3333, 1.0, 0.3288], ["H", 0.1667, 0.1667, 0.3288], ["H", 0.3333, 0.5, 0.3288], ["H", 0.5, 0.8333, 0.3288], ["H", 0.6667, 0.6667, 0.3288], ["H", 0.6667, 0.1667, 0.3288], ["H", 0.8333, 0.5, 0.3288], ["H", 0.0, 0.8333, 0.3288], ["H", 1.0, 0.3333, 0.3288], ["Ga", 0.9996, 0.4995, 0.0024], ["Ga", 0.1647, 0.8325, 0.0024], ["Ga", 0.009, 0.0012, 0.0003], ["Ga", 0.1716, 0.3324, 0.9976], ["Ga", 0.3296, 0.6649, 0.9991], ["Ga", 0.3344, 0.1672, 0.001], ["Ga", 0.4982, 0.5112, 0.998], ["Ga", 0.6672, 0.8335, 0.9994], ["Ga", 0.5003, 0.9999, 0.0019], ["Ga", 0.6669, 0.3334, 0.0008], ["Ga", 0.8338, 0.6647, 0.9967], ["Ga", 0.8346, 0.162, 0.9996], ["N", 0.1681, 0.6663, 0.0147], ["N", 0.3328, 0.0008, 0.0139], ["N", 0.1729, 0.1729, 0.0142], ["N", 0.3277, 0.5003, 0.0133], ["N", 0.4969, 0.8305, 0.0123], ["N", 0.5008, 0.3403, 0.012], ["N", 0.67, 0.6693, 0.0121], ["N", 0.8381, 0.9982, 0.0129], ["N", 0.6704, 0.1664, 0.0136], ["N", 0.8314, 0.4984, 0.0132], ["N", 0.9967, 0.8291, 0.0134], ["N", 0.002, 0.3303, 0.0115], ["Ga", 0.1677, 0.6668, 0.054], ["Ga", 0.3329, 0.0002, 0.0538], ["Ga", 0.1676, 0.1683, 0.0536], ["Ga", 0.3321, 0.4996, 0.0529], ["Ga", 0.4991, 0.8319, 0.053], ["Ga", 0.5, 0.3354, 0.0526], ["Ga", 0.6677, 0.667, 0.0523], ["Ga", 0.8342, 0.9995, 0.0529], ["Ga", 0.668, 0.1671, 0.0535], ["Ga", 0.8327, 0.5007, 0.0531], ["Ga", 0.9982, 0.8321, 0.053], ["Ga", 0.0011, 0.3324, 0.0525], ["N", 0.0, 0.5, 0.0665], ["N", 0.1667, 0.8333, 0.0665], ["N", 0.0, 0.0, 0.0665], ["N", 0.1667, 0.3333, 0.0665], ["N", 0.3333, 0.6667, 0.0665], ["N", 0.3333, 0.1667, 0.0665], ["N", 0.5, 0.5, 0.0665], ["N", 0.6667, 0.8333, 0.0665], ["N", 0.5, 0.0, 0.0665], ["N", 0.6667, 0.3333, 0.0665], ["N", 0.8333, 0.6667, 0.0665], ["N", 0.8333, 0.1667, 0.0665], ["Ga", 0.0, 0.5, 0.1067], ["Ga", 0.1667, 0.8333, 0.1067], ["Ga", 0.0, 0.0, 0.1067], ["Ga", 0.1667, 0.3333, 0.1067], ["Ga", 0.3333, 0.6667, 0.1067], ["Ga", 0.3333, 0.1667, 0.1067], ["Ga", 0.5, 0.5, 0.1067], ["Ga", 0.6667, 0.8333, 0.1067], ["Ga", 0.5, 0.0, 0.1067], ["Ga", 0.6667, 0.3333, 0.1067], ["Ga", 0.8333, 0.6667, 0.1067], ["Ga", 0.8333, 0.1667, 0.1067], ["N", 0.1667, 0.6667, 0.1198], ["N", 0.3333, 1.0, 0.1198], ["N", 0.1667, 0.1667, 0.1198], ["N", 0.3333, 0.5, 0.1198], ["N", 0.5, 0.8333, 0.1198], ["N", 0.5, 0.3333, 0.1198], ["N", 0.6667, 0.6667, 0.1198], ["N", 0.8333, 1.0, 0.1198], ["N", 0.6667, 0.1667, 0.1198], ["N", 0.8333, 0.5, 0.1198], ["N", 0.0, 0.8333, 0.1198], ["N", 1.0, 0.3333, 0.1198], ["Ga", 0.1667, 0.6667, 0.16], ["Ga", 0.3333, 1.0, 0.16], ["Ga", 0.1667, 0.1667, 0.16], ["Ga", 0.3333, 0.5, 0.16], ["Ga", 0.5, 0.8333, 0.16], ["Ga", 0.5, 0.3333, 0.16], ["Ga", 0.6667, 0.6667, 0.16], ["Ga", 0.8333, 1.0, 0.16], ["Ga", 0.6667, 0.1667, 0.16], ["Ga", 0.8333, 0.5, 0.16], ["Ga", 0.0, 0.8333, 0.16], ["Ga", 1.0, 0.3333, 0.16], ["N", 0.0, 0.5, 0.1732], ["N", 0.1667, 0.8333, 0.1732], ["N", 0.0, 0.0, 0.1732], ["N", 0.1667, 0.3333, 0.1732], ["N", 0.3333, 0.6667, 0.1732], ["N", 0.3333, 0.1667, 0.1732], ["N", 0.5, 0.5, 0.1732], ["N", 0.6667, 0.8333, 0.1732], ["N", 0.5, 0.0, 0.1732], ["N", 0.6667, 0.3333, 0.1732], ["N", 0.8333, 0.6667, 0.1732], ["N", 0.8333, 0.1667, 0.1732], ["Ga", 0.0, 0.5, 0.2134], ["Ga", 0.1667, 0.8333, 0.2134], ["Ga", 0.0, 0.0, 0.2134], ["Ga", 0.1667, 0.3333, 0.2134], ["Ga", 0.3333, 0.6667, 0.2134], ["Ga", 0.3333, 0.1667, 0.2134], ["Ga", 0.5, 0.5, 0.2134], ["Ga", 0.6667, 0.8333, 0.2134], ["Ga", 0.5, 0.0, 0.2134], ["Ga", 0.6667, 0.3333, 0.2134], ["Ga", 0.8333, 0.6667, 0.2134], ["Ga", 0.8333, 0.1667, 0.2134], ["N", 0.1667, 0.6667, 0.2265], ["N", 0.3333, 1.0, 0.2265], ["N", 0.1667, 0.1667, 0.2265], ["N", 0.3333, 0.5, 0.2265], ["N", 0.5, 0.8333, 0.2265], ["N", 0.5, 0.3333, 0.2265], ["N", 0.6667, 0.6667, 0.2265], ["N", 0.8333, 1.0, 0.2265], ["N", 0.6667, 0.1667, 0.2265], ["N", 0.8333, 0.5, 0.2265], ["N", 0.0, 0.8333, 0.2265], ["N", 1.0, 0.3333, 0.2265], ["H", 0.3333, 1.0, 0.2475], ["H", 0.1667, 0.1667, 0.2475], ["H", 0.3333, 0.5, 0.2475], ["H", 0.5, 0.8333, 0.2475], ["H", 0.6667, 0.6667, 0.2475], ["H", 0.6667, 0.1667, 0.2475], ["H", 0.8333, 0.5, 0.2475], ["H", 0.0, 0.8333, 0.2475], ["H", 1.0, 0.3333, 0.2475], ["Sc", 0.1419, 0.6529, 0.64], ["O", 0.9999, 0.9775, 0.7875], ["O", 0.6596, 0.881, 0.9632], ["O", 0.6788, 0.5827, 0.7366], ["O", 0.0179, 0.1698, 0.746], ["O", 0.651, 0.8595, 0.8447], ["O", 0.8133, 0.4346, 0.682], ["O", 0.2094, 0.3363, 0.9588], ["O", 0.0099, 0.5271, 0.9651], ["O", 0.134, 0.4425, 0.7769], ["O", 0.4229, 0.5141, 0.8978], ["O", 0.0187, 0.8879, 0.6562], ["P", 0.8462, 0.3428, 0.8755], ["O", 0.0933, 0.05, 0.9086], ["O", 0.8683, 0.9575, 0.9345], ["Sc", 0.2041, 0.1599, 0.9407], ["Sc", 0.7995, 0.4419, 0.6381], ["P", 0.3448, 0.3588, 0.8835], ["O", 0.6198, 0.4432, 0.7809], ["P", 0.1247, 0.6637, 0.9517], ["O", 0.2279, 0.9339, 0.6956], ["O", 0.0698, 0.6302, 0.7659], ["O", 0.3156, 0.8206, 0.7563], ["O", 0.6569, 0.5585, 0.908], ["O", 0.0757, 0.538, 0.6767], ["P", 0.5133, 0.1623, 0.9523], ["O", 0.6915, 0.4581, 0.6065], ["P", 0.2076, 0.7634, 0.7784], ["O", 0.6117, 0.6459, 0.8136], ["O", 0.3802, 0.1724, 0.9617], ["O", 0.7263, 0.1866, 0.8755], ["O", 0.6728, 0.1629, 0.6959], ["P", 0.9521, 0.5678, 0.6835], ["P", 0.641, 0.0753, 0.7938], ["O", 0.6907, 0.0233, 0.9202], ["O", 0.0548, 0.8964, 0.7431], ["Sc", 0.0152, 0.8744, 0.7029], ["O", 0.2408, 0.7067, 0.8038], ["O", 0.5857, 0.0988, 0.8229], ["O", 0.3803, 0.3688, 0.8542], ["P", 0.6963, 0.7328, 0.7322], ["O", 0.7903, 0.1303, 0.613], ["O", 0.2918, 0.6192, 0.6134], ["O", 0.2909, 0.4966, 0.6562], ["P", 0.5901, 0.6298, 0.8936], ["O", 0.9831, 0.6679, 0.7062], ["O", 0.2039, 0.5345, 0.9054], ["Sc", 0.6926, 0.9777, 0.8796], ["O", 0.6034, 0.7657, 0.9019], ["O", 0.6422, 0.2956, 0.963], ["O", 0.8411, 0.1373, 0.9616], ["P", 0.1323, 0.4262, 0.8837], ["O", 0.4351, 0.3993, 0.7468], ["P", 0.5728, 0.7055, 0.8373], ["O", 0.9735, 0.3332, 0.8913], ["O", 0.5147, 0.1526, 0.9217], ["Sc", 0.1866, 0.4559, 0.6958], ["O", 0.2914, 0.801, 0.6619], ["Sc", 0.5675, 0.2575, 0.8867], ["Sc", 0.8491, 0.0146, 0.7688], ["P", 0.6559, 0.0012, 0.6235], ["O", 0.8753, 0.9933, 0.8836], ["O", 0.158, 0.4596, 0.854], ["O", 0.4313, 0.8892, 0.7055], ["O", 0.4719, 0.58, 0.9655], ["Sc", 0.7298, 0.2339, 0.737], ["O", 0.0901, 0.0329, 0.967], ["P", 0.9388, 0.9474, 0.9063], ["O", 0.0732, 0.6638, 0.9231], ["O", 0.4484, 0.0539, 0.6684], ["O", 0.4992, 0.0288, 0.9647], ["O", 0.977, 0.49, 0.6147], ["P", 0.0595, 0.1952, 0.7151], ["O", 0.3273, 0.4093, 0.7998], ["P", 0.3085, 0.493, 0.6258], ["O", 0.5537, 0.7209, 0.7266], ["Sc", 0.2477, 0.5277, 0.8155], ["O", 0.7144, 0.0405, 0.7413], ["O", 0.4151, 0.1893, 0.8128], ["O", 0.9074, 0.7987, 0.9037], ["O", 0.9222, 0.3906, 0.7475], ["O", 0.6224, 0.3398, 0.7343], ["O", 0.4506, 0.5149, 0.6157], ["P", 0.0709, 0.4948, 0.7548], ["O", 0.1238, 0.8168, 0.6153], ["P", 0.5856, 0.4335, 0.7505], ["O", 0.8002, 0.7934, 0.7088], ["O", 0.4434, 0.0982, 0.8611], ["P", 0.6114, 0.129, 0.6684], ["O", 0.5475, 0.9237, 0.7853], ["O", 0.7896, 0.1024, 0.7988], ["O", 0.8975, 0.4146, 0.8494], ["P", 0.1102, 0.9698, 0.7703], ["O", 0.1584, 0.8705, 0.7867], ["O", 0.0371, 0.0676, 0.7002], ["Sc", 0.3244, 0.5242, 0.9396], ["O", 0.1696, 0.541, 0.73], ["O", 0.1881, 0.3155, 0.8901], ["P", 0.7595, 0.0016, 0.9448], ["P", 0.0122, 0.8634, 0.6264], ["O", 0.6062, 0.3283, 0.8442], ["O", 0.8695, 0.749, 0.6145], ["P", 0.5057, 0.1755, 0.834], ["Sc", 0.5196, 0.8749, 0.7426], ["O", 0.1583, 0.8022, 0.9653], ["O", 0.2645, 0.655, 0.9581], ["O", 0.2175, 0.3118, 0.7173], ["O", 0.9555, 0.6331, 0.6542], ["O", 0.7503, 0.8135, 0.759], ["O", 0.2354, 0.1167, 0.7668], ["O", 0.7876, 0.4084, 0.8966], ["O", 0.6358, 0.1803, 0.7745], ["O", 0.6577, 0.2391, 0.6462], ["O", 0.3804, 0.2719, 0.9021], ["O", 0.0007, 0.2754, 0.6991], ["Sc", 0.8598, 0.6161, 0.9227], ["Sc", 0.248, 0.3059, 0.7636], ["O", 0.1905, 0.3559, 0.6131], ["O", 0.5228, 0.9958, 0.612], ["O", 0.6141, 0.6283, 0.8623], ["O", 0.4166, 0.6488, 0.839], ["O", 0.6487, 0.0128, 0.6552], ["Sc", 0.5033, 0.4164, 0.8142], ["P", 0.3409, 0.9101, 0.6852], ["O", 0.0556, 0.002, 0.6105], ["O", 0.8293, 0.6449, 0.9599], ["O", 0.6578, 0.868, 0.6153]]}, "definitions": "The barrier for holes is the channel's valence edge less the insulator's, and that for electrons is the insulator's conduction edge less the channel's. By our own rule, the glass's valence edge passes over one filled level for every 20 anions, which in oxides usually puts it 0.2 to 0.7 eV under the highest, and with nitrogen can put it further. Its conduction edge passes over up to as many empty levels that are spread over fewer than ten atoms.", "run_times": ["r²SCAN and HSE06 on the channel's crystal (4 atoms): 11 s on 16 vCPUs (Intel Xeon).", "melt, quench and vibrations of the glass with PET-MAD, 6 runs (112 atoms): 1,567 to 2,233 s each on 4 vCPUs (AMD EPYC, Intel Xeon).", "r²SCAN relaxation of the glass in the DFT code, 6 runs (112 atoms): 344 to 1,344 s each on 16 vCPUs (Intel Xeon).", "levels of the glass in the DFT code, once with HSE06 and twice with dielectric-dependent PBE0, 6 runs (112 atoms): 433 to 582 s each on 16 vCPUs (Intel Xeon).", "melt and quench of the insulator on the channel with PET-MAD, 10 runs (295 atoms): 1,444 to 1,833 s each on 16 vCPUs (AMD EPYC).", "r²SCAN relaxation of the stack in the DFT code, 10 runs (385 atoms): 438 to 1,100 s each on 16 vCPUs (Intel Xeon)."]}